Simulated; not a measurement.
{"formula": "CaNiIn", "space_group": "Pnma", "property": "Bader charges", "method": {"name": "r²SCAN, with Bader's analysis of the density", "program": "our DFT code", "known_error": "In our tests on over 100 crystals, our DFT code's and VASP's mean charges of an element differed by 0.01 e in the median, and by about 0.3 e at most, in perchlorates, where our DFT code's match a calculation with all the electrons."}, "notes": ["A Bader charge is not an oxidation state: in a salt it's usually smaller, and in an alloy it also counts how the atoms share the space.", "Our own script averages the atoms' charges, and gives any maximum of the density on a bond between two like atoms of a non-metal or metalloid to those atoms.", "Electrons between the atoms, as in an electride, count as an atom's unless the density has a maximum there."], "caution": "The crystal's structure or ground state is in some doubt; see the notes after the results.", "structure": {"cell": {"a": 7.621, "b": 4.691, "c": 7.116}, "sites": [["Ca", "4c", 0.0249, 0.25, 0.19], ["Ni", "4c", 0.3497, 0.25, 0.9321], ["In", "4c", 0.189, 0.25, 0.6085]], "relaxed_in": "r²SCAN", "starting_structure": "a calculated one from the Open Quantum Materials Database"}, "values": {"mean_charges_e": {"Ca": 1.33, "Ni": -0.84, "In": -0.49}, "mean_basin_volumes_Å3": {"Ca": 14.6, "Ni": 21.1, "In": 27.9}}, "ground_state": {"method": "r²SCAN", "program": "our DFT code", "energy_above_hull_meV_per_atom": 58, "magnetic_order": "none"}, "notes_on_the_results": {"notes": ["The remaining notes are on the crystal's structure and ground state.", "Started from a learned potential's guess instead, DFT relaxes the crystal into another form, with space group Pnma and 20.86 Å³ per atom, which is 12 meV per atom lower.", "Another structure of this formula, one built by analogy with a form of CaPdIn, in space group Pnma too but with its atoms arranged differently, lies 11 meV per atom below the crystal."]}, "run_times": {"this_property": ["Our DFT code, r²SCAN single point with Bader charges (12 atoms, 350 k-points): 19 s on 16 vCPUs (Intel Xeon)."]}}